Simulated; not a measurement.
{"formula": "HfZrRh2Bi2", "space_group": "Pm", "property": "orbital make-up of the electronic states", "method": {"name": "r²SCAN, with Löwdin's projections of the states", "program": "our DFT code", "known_error": "In our tests on 61 crystals, our DFT code and VASP agreed within 0.05 eV on a centre and 1 point on a share nine times in ten, but another choice of orbitals often changes a share by 10 to 60% of itself, and typically moves a centre by 0.1 eV, or by 0.3 for an early metal's d and 0.7 for a metal's p."}, "notes": ["Our DFT code projects the states on free atoms' orbitals, made orthogonal by Löwdin's method, and our own script averages over energy, so counts and shares are approximate.", "A shell's centre is the mean energy of the middle 80% of its filled states, over all its element's atoms, and its marks are the means around their 10% and 90% points. Its count includes its share of the bonds, so a formally empty shell has one too.", "Energies are from the valence-band top, and states are counted down to −12 eV, or −17 for Hf 5d, Zr 4d, Bi 6s and Bi 6p. A shell may have gaps between its marks, so its centre is a mean and needn't be a level. Weight in a distant band can pull a mark far out, and the centre too.", "The shares of the highest filled and the lowest empty state are means over any states that are degenerate with them. Those within 0.3 eV can differ, since a flatter band nearby can outweigh that state.", "The rest of the states lies in shells that aren't named, such as most elements' outer s, or in no orbital, as between the atoms. At the lowest empty state it is so large that the named shells are a poor description. Most metals' empty p shells aren't projected on, so their neighbours' counts and shares take in part of that weight.", "These states are calculated without spin–orbit coupling, which would split Bi 6p and Hf 5d."], "caution": "The crystal's structure or ground state is in some doubt; see the notes after the results.", "structure": {"cell": {"a": 9.041, "b": 4.52, "c": 13.561, "beta": 109.47}, "sites": [["Hf", "1a", 0, 0, 0], ["Hf", "1a", 0.2497, 0, 0.5003], ["Hf", "1a", 0.4999, 0, 0.0002], ["Hf", "1b", 0.1252, 0.5, 0.7503], ["Zr", "1a", 0.7504, 0, 0.5007], ["Zr", "1b", 0.3748, 0.5, 0.2502], ["Zr", "1b", 0.6252, 0.5, 0.7507], ["Zr", "1b", 0.8751, 0.5, 0.25], ["Rh", "1a", 0.1877, 0, 0.8751], ["Rh", "1a", 0.4365, 0, 0.3759], ["Rh", "1a", 0.688, 0, 0.8765], ["Rh", "1a", 0.9391, 0, 0.3757], ["Rh", "1b", 0.062, 0.5, 0.1239], ["Rh", "1b", 0.311, 0.5, 0.625], ["Rh", "1b", 0.5617, 0.5, 0.1241], ["Rh", "1b", 0.8144, 0.5, 0.6263], ["Bi", "1a", 0.1248, 0, 0.2497], ["Bi", "1a", 0.3747, 0, 0.7503], ["Bi", "1a", 0.6249, 0, 0.2502], ["Bi", "1a", 0.8758, 0, 0.751], ["Bi", "1b", 0.0004, 0.5, 0.5004], ["Bi", "1b", 0.2498, 0.5, 0.9996], ["Bi", "1b", 0.4999, 0.5, 0.5009], ["Bi", "1b", 0.75, 0.5, 0.0003]], "relaxed_in": "r²SCAN", "starting_structure": "a calculated one from the Open Quantum Materials Database"}, "values": {"filled_shells": {"Hf 5d": {"electrons_per_atom": 2.9, "centre_eV": -2.29, "lower_mark_eV": -6.1, "upper_mark_eV": -0.6}, "Zr 4d": {"electrons_per_atom": 2.9, "centre_eV": -2.16, "lower_mark_eV": -5.4, "upper_mark_eV": -0.6}, "Rh 4d": {"electrons_per_atom": 8.4, "centre_eV": -2.76, "lower_mark_eV": -4.3, "upper_mark_eV": -1.3}, "Bi 6s": {"electrons_per_atom": 1.6, "centre_eV": -11.55, "lower_mark_eV": -12.0, "upper_mark_eV": -8.5}, "Bi 6p": {"electrons_per_atom": 3.5, "centre_eV": -3.34, "lower_mark_eV": -5.2, "upper_mark_eV": -0.9}}, "shares_within_0.3_eV_of_the_valence_band_top_percent": {"Hf 5d": 39, "Zr 4d": 37, "Bi 6p": 14, "Rh 4d": 5, "the rest": 5}, "shares_within_0.3_eV_of_the_conduction_band_bottom_percent": {"Rh 4d": 30, "Zr 4d": 25, "Hf 5d": 16, "Bi 6p": 11, "Bi 6s": 8, "the rest": 11}, "shares_of_the_highest_filled_state_percent": {"Zr 4d": 43, "Hf 5d": 43, "Bi 6p": 8, "the rest": 5}, "shares_of_the_lowest_empty_state_percent": {"Bi 6s": 44, "Rh 4d": 3, "Zr 4d": 1, "Hf 5d": 1, "the rest": 50}}, "ground_state": {"method": "r²SCAN", "program": "our DFT code", "energy_above_hull_meV_per_atom": 0, "magnetic_order": "none"}, "notes_on_the_results": {"notes": ["The remaining notes are on the crystal's structure and ground state.", "Spin–orbit coupling narrows the gap in r²SCAN little, if at all. In our tests on such compounds of Pb, Bi or Po, that gap was typically 20 to 30% narrower than HSE06's, which may itself be too wide."]}, "run_times": {"this_property": ["Our DFT code, r²SCAN single point with density of states (24 atoms, 84 k-points, 420-point k-mesh for the density of states): 5.1 min on 16 vCPUs (Intel Xeon)."]}}